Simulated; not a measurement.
{"formula": "LaFeO3", "space_group": "Imma", "property": "electric field gradients and quadrupole couplings", "method": {"name": "r²SCAN+U (U = 2.5 eV on Fe)", "program": "dft", "known_error": "In our tests on 74 crystals, none a known magnet or with a U, 83 quadrupole couplings lay typically 10% from the measured ones, but small ones can be far off, and in four salts with nearly degenerate d orbitals Fe's Mössbauer splittings were mostly 1.6 to 3 times too large."}, "notes": ["The gradients are for atoms at rest. Vzz is the tensor's principal value of largest size. A coupling is the size of eQVzz/h, for the isotope's tabulated quadrupole moment Q (Stone, IAEA, INDC(NDS)-0833, 2021). A site's number counts its element's sites in the structure's order.", "The gradients are those of the magnetic state, whose order, uneven filling of the orbitals or slight distortion can give a site a gradient or an asymmetry that the structure's symmetry forbids. Where it makes a site's atoms differ, the largest is given. An NQR line leaves out the hyperfine field of that order, which would split it.", "The remaining notes are on the crystal's structure and ground state.", "In our tests on oxides, the gap in r²SCAN with a U missed measured ones by 0.5 eV on average, and was about as often too wide as too narrow.", "r²SCAN+U can choose the wrong magnetic order, or give one to a crystal that really has none."], "values": {"sites": {"La": {"Vzz_1e21_V_per_m2": -11.6, "asymmetry": 0.69, "Vzz_axis": "along c (towards a neighbouring O)", "isotope": "139La", "quadrupole_coupling_size_MHz": 57.6, "highest_NQR_line_MHz": 11.7}, "Fe": {"Vzz_1e21_V_per_m2": -1.02, "asymmetry": 0.2}, "O1": {"Vzz_1e21_V_per_m2": 3.8, "asymmetry": 0.49, "isotope": "17O", "quadrupole_coupling_size_MHz": 2.35, "highest_NQR_line_MHz": 0.677}, "O2": {"Vzz_1e21_V_per_m2": 3.48, "asymmetry": 0.06, "isotope": "17O", "quadrupole_coupling_size_MHz": 2.15, "highest_NQR_line_MHz": 0.645}}}, "structure": {"cell": {"a": 5.538, "b": 7.853, "c": 5.597}, "sites": [["La", "4e", 0, 0.25, 0.4915], ["Fe", "4a", 0, 0, 0], ["O", "4e", 0, 0.25, 0.9167], ["O", "8g", 0.25, 0.0458, 0.25]], "relaxed_in": "r²SCAN+U (U = 2.5 eV on Fe)", "starting_structure": "a calculated one from the Open Quantum Materials Database"}, "ground_state": {"method": "r²SCAN+U", "program": "dft", "energy_above_hull_meV_per_atom": 0, "magnetic_order": "antiferromagnetic"}, "run_times": {"this_property": ["r²SCAN+U single point with electric field gradients (10 atoms, 300 k-points, spin-polarised): 15 s on 16 vCPUs (AMD EPYC)."]}}